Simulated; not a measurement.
{"material": "amorphous Si₄₉Y₃₀Al₂₁ oxynitride with 18% N", "nominal_atomic_percent": {"Al": 8.07, "N": 11.08, "O": 50.47, "Si": 18.84, "Y": 11.53}, "how_its_cells_were_made": "The learned potential PET-MAD-S 1.6 cooled 6 melts of about 99 atoms (starting temperature 3600 to 4300 K) at 79 to 94 K/ps, with its pressure corrected to DFT's, to 45% of their starting temperature, and then to 300 K in a few ps. VASP, in r²SCAN+rVV10 without spin, then relaxed each glass's atoms and volume at 0 K. Springs kept the hot anions from pairing. So fast a quench leaves more disorder than a real glass has, and the composition may really crystallise or unmix.", "cell": "Number 2 of 6. One cell's values scatter about the glass's.", "atoms_in_the_cell": {"Al": 8, "N": 11, "O": 50, "Si": 19, "Y": 11}, "structure": {"method": "A learned potential's quench, last relaxed in r²SCAN+rVV10 by our DFT code.", "cubic_cell_side_angstrom": 10.75, "positions_angstrom": {"Al": [[9.03, 9.24, 3.36], [10.4, 8.05, 6.1], [8.29, 1.22, 4.91], [0.85, 3.72, 10.42], [2.64, 4.55, 1.71], [4.05, 8.39, 10.41], [3.46, 8.84, 2.97], [6.7, 9.6, 9.89]], "N": [[1.88, 0.15, 5.01], [10.61, 8.77, 4.43], [5.8, 1.27, 2.38], [2.69, 8.28, 4.59], [1.87, 9.69, 2.54], [7.14, 2.54, 4.46], [6.84, 6.8, 0.92], [7.65, 10.48, 4.06], [3.04, 7.36, 9.24], [5.2, 4.42, 5.07], [1.19, 7.47, 6.96]], "O": [[8.08, 8.02, 4.65], [4.02, 4.95, 9.11], [1.1, 1.44, 2.49], [10.32, 3.27, 0.76], [1.49, 5.83, 4.81], [5.79, 10.73, 0.06], [2.73, 3.03, 7.37], [0.53, 8.49, 9.27], [3.53, 1.04, 1.0], [4.34, 8.14, 1.52], [7.87, 0.8, 6.55], [6.18, 4.13, 2.51], [5.36, 0.77, 7.97], [3.53, 6.25, 6.33], [5.31, 8.83, 6.62], [7.69, 2.25, 8.94], [8.19, 2.48, 1.95], [6.41, 4.61, 8.9], [0.72, 1.18, 7.16], [1.27, 5.36, 9.72], [3.09, 9.76, 10.39], [2.65, 1.34, 9.2], [0.93, 0.28, 0.22], [9.34, 6.61, 10.49], [4.47, 1.85, 5.24], [9.29, 4.73, 2.54], [0.5, 2.83, 9.01], [1.34, 2.75, 5.02], [7.2, 6.88, 6.8], [5.31, 2.67, 0.01], [9.65, 6.39, 5.8], [7.94, 4.16, 0.03], [9.91, 10.34, 2.17], [5.45, 6.6, 3.26], [10.02, 1.38, 4.84], [3.0, 3.59, 3.14], [6.55, 9.07, 2.29], [2.56, 9.64, 7.77], [6.27, 2.75, 6.99], [7.55, 5.49, 4.43], [1.12, 5.25, 2.19], [3.52, 5.73, 0.67], [8.24, 8.95, 10.56], [2.32, 3.39, 0.46], [9.11, 7.83, 2.12], [4.65, 10.08, 3.66], [7.54, 10.46, 8.61], [9.39, 8.8, 7.34], [9.09, 4.56, 8.37], [5.58, 8.29, 9.54]], "Si": [[2.85, 5.8, 9.86], [8.39, 7.5, 0.66], [6.83, 2.6, 2.83], [6.96, 1.23, 7.85], [8.07, 6.6, 5.47], [0.67, 10.74, 1.87], [6.22, 10.44, 3.16], [7.87, 3.89, 9.1], [5.88, 7.6, 2.01], [2.52, 0.44, 10.56], [1.88, 8.31, 8.34], [1.42, 9.44, 4.24], [5.18, 1.25, 0.77], [5.78, 2.87, 5.44], [6.06, 5.18, 3.88], [1.61, 2.14, 8.14], [2.26, 7.01, 5.66], [0.76, 1.3, 5.5], [8.91, 3.79, 1.28]], "Y": [[5.15, 6.88, 7.67], [5.72, 4.92, 0.23], [3.2, 1.35, 3.35], [3.92, 10.44, 6.4], [7.37, 9.3, 6.34], [10.24, 6.33, 8.59], [0.37, 3.3, 3.09], [2.98, 4.21, 5.38], [10.54, 6.5, 3.27], [9.76, 9.96, 9.18], [4.64, 2.89, 8.58]]}}, "density": {"method": "The volume that VASP's r²SCAN+rVV10 gave after the learned potential's quench.", "known_error": "It was 4% from the measured density (root mean square) in 45 oxide glasses and dense films.", "g_per_cm3": 3.58}, "thermal_conductivity": {"method": "Calculated by the harmonic theory of Allen and Feldman, in r²SCAN+rVV10 without spin, by our plane-wave PAW DFT code. That relaxed the cell's atoms again at its volume, to 0.003 eV/Å, and found its force constants by perturbation theory, at 500 eV and Γ. They were interpolated to 4×4×4 wavevectors, with the long-ranged forces of the Born charges. A mode's diffusivity sums its couplings to the others by the heat flux, and we gave that sum's delta function a Gaussian's standard deviation of 1.4 meV, which is four spacings of the lower half of the modes. The modes have Bose–Einstein statistics, and the structure is frozen at every temperature. Anharmonicity, the long free paths of sound waves, any electrons' heat and a film's interfaces are left out.", "known_error": "It usually reads low, and it failed its check on films. For about 55 bulk oxide glasses at room temperature, it gave a median 0.8 of the measured value, and 0.65 to 1.1 for eight in ten. About a quarter of those were measured as diffusivities, which we multiplied by our own heat capacities. For 19 oxide and nitride films the median was 0.8 too, but that range was 0.5 to 1.6, and it predicted the changes between one laboratory's films no better than assuming none. In–Zn and In–Ga–Zn oxides read 0.45 to 0.75, and no oxide of Hf or Zr could be checked. Other temperatures are nearly unchecked, and the cold values can be much lower still, as Si₃N₄'s was at 100 K.", "at_300_k_w_per_m_k": 0.89, "along_x_y_and_z_at_300_k_w_per_m_k": [0.914, 0.869, 0.888], "by_temperature_w_per_m_k": {"100 K": 0.42, "150 K": 0.602, "200 K": 0.731, "250 K": 0.823, "300 K": 0.89, "400 K": 0.98, "500 K": 1.03, "600 K": 1.07}}, "dielectric_response": {"method": "Perturbation theory in r²SCAN+rVV10 by our DFT code, on a shifted 2×2×2 mesh, with the ions' part from the harmonic modes at Γ. One soft mode can dominate that part in a cell.", "known_error": "These weren't themselves checked against measurements. In 356 oxide cells both constants were a median 2% above those of a method in VASP, whose static constant erred by about 25% against measured oxides. That one was 1.6 to 1.8 times too high for five of nine films with much La or Zr, and only 0.4 to 0.6 of the four highest measured constants, those of Nb₂O₅, SrTa₂O₆, LaLuO₃ and a bismuth borate.", "electronic_dielectric_constant": 3.18, "static_dielectric_constant": 13.2, "mean_born_charges_e": {"Al": 2.71, "N": -2.25, "O": -1.96, "Si": 3.22, "Y": 3.65}}, "run_times": ["r²SCAN+rVV10 relaxation, perturbation theory with a field and Allen–Feldman sums in our DFT code (99 atoms): 381 s on 16 vCPUs (AMD EPYC)."]}